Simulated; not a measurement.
{"formula": "Ta2RhS6", "space_group": "C2/m", "property": "electric field gradients and quadrupole couplings", "method": {"name": "r²SCAN+rVV10", "program": "dft", "known_error": "In our tests on 74 crystals, 83 quadrupole couplings of various elements lay typically 10% from the measured ones, and within 25% four times in five, though small ones can be far off."}, "notes": ["The gradients are for atoms at rest. Vzz is the tensor's principal value of largest size. A coupling is the size of eQVzz/h, for the isotope's tabulated quadrupole moment Q (Stone, IAEA, INDC(NDS)-0833, 2021). A site's number counts its element's sites in the structure's order.", "Spin–orbit coupling is left out, which can move the gradients at and beside Ta. In our tests it moved some heavy elements' by next to nothing, and Bi's in Bi₂Se₃ by over half."], "caution": "Some of these results are doubtful; see the notes after them.", "structure": {"cell": {"a": 12.036, "b": 3.21, "c": 9.996, "beta": 116.43}, "sites": [["Rh", "2a", 0, 0, 0], ["Ta", "4i", 0.3167, 0, 0.7078], ["S", "4i", 0.0103, 0, 0.2372], ["S", "4i", 0.2147, 0, 0.125], ["S", "4i", 0.3397, 0, 0.4603]], "relaxed_in": "r²SCAN+rVV10", "starting_structure": "a calculated one from the Alexandria database"}, "values": {"sites": {"Rh": {"Vzz_1e21_V_per_m2": 11.6, "asymmetry": 0.66}, "Ta": {"Vzz_1e21_V_per_m2": -11.1, "asymmetry": 0.52, "isotope": "181Ta", "quadrupole_coupling_size_MHz": 852, "highest_NQR_line_MHz": 177}, "S1": {"Vzz_1e21_V_per_m2": -7.0, "asymmetry": 0.03, "Vzz_axis": "at 56° to its shortest bond (to Rh)", "isotope": "33S", "quadrupole_coupling_size_MHz": 11.7, "highest_NQR_line_MHz": 5.87}, "S2": {"Vzz_1e21_V_per_m2": -3.21, "asymmetry": 0.7, "Vzz_axis": "at 64° to its shortest bond (to Rh)", "isotope": "33S", "quadrupole_coupling_size_MHz": 5.39, "highest_NQR_line_MHz": 2.91}, "S3": {"Vzz_1e21_V_per_m2": -2.37, "asymmetry": 0.21, "Vzz_axis": "at 70° to its shortest bond (to Ta)", "isotope": "33S", "quadrupole_coupling_size_MHz": 3.97, "highest_NQR_line_MHz": 2.0}}}, "ground_state": {"method": "r²SCAN+rVV10", "program": "dft", "energy_above_hull_meV_per_atom": 63, "magnetic_order": "none"}, "notes_on_the_results": {"notes": ["By Löwdin's projections, S1's p orbital along the axis of Vzz holds 1.59 electrons, and the two across it 1.40 each on average; S2's p orbital along the axis of Vzz holds 1.52 electrons, and the two across it 1.44 each on average; S3's p orbital along the axis of Vzz holds 1.55 electrons, and the two across it 1.45 each on average. These counts move charge from anions to cations, so they compare only between sites with like neighbours, and to about 0.03 electron. In our tests an imbalance of under 0.2 electron followed the gradient poorly.", "At Rh and Ta, a coarser mesh of k-points may change the gradient by up to a quarter, or by 0.04 × 10²¹ V/m² where it is small."]}, "run_times": {"this_property": ["r²SCAN+rVV10 single point with electric field gradients, 2 runs (9 atoms): 14 s (1,200 k-points) and 23 s (2,541 k-points) on 16 vCPUs (AMD EPYC).", "r²SCAN+rVV10 single point (9 atoms, 525 k-points): 14 s on 16 vCPUs (AMD EPYC).", "Together these used 14 vCPU-minutes."]}}